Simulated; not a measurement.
{"formula": "Ba2VO4", "space_group": "I4/mmm", "property": "surface energy and band edges", "of": {"face": "(1 0 5)", "terminations": ["O, with half a plane of O at 0.48 Å and Ba at 1.14 Å beneath it as cut", "O, with half a plane of O at 0.48 Å and Ba at 1.14 Å beneath it as cut"]}, "method": {"name": "r²SCAN+U (U = 1 eV on V) on a slab", "program": "dft"}, "notes": ["The cut isn't flat, but goes round some atoms.", "The cut breaks 24.7 Ba–O (2.73 to 2.85 Å) and 2.1 V–O (2.02 Å) bonds per nm², for the two new faces together.", "The slab's two sides end in the same planes, but their atoms may lie differently, so its energy and stress are their means, and any pair of numbers has one for each.", "In the slab, the orbitals that have a U started from the crystal's own filling. The free atoms were slightly shaken. The outer ions' other fillings weren't searched, and one may lie lower.", "The slab is bare and stoichiometric. A learned potential (PET-OMat) chose its cut and starting positions, from which r²SCAN+U relaxed it.", "The remaining notes are on the crystal's structure and ground state.", "r²SCAN+U can choose the wrong magnetic order, or give one to a crystal that really has none.", "A U can give moments to a compound with one d electron that really has none, as it does the metal SrVO₃, and VO₂, whose ions really pair."], "caution": "Some of these results are doubtful; see the notes after them.", "values": {"mean_surface_energy_J_per_m2": null, "ionisation_energy_eV": null, "electron_affinity_eV": null}, "structure": {"cell": {"a": 4.037, "c": 13.047}, "sites": [["Ba", "4e", 0, 0, 0.3596], ["V", "2a", 0, 0, 0], ["O", "4c", 0, 0.5, 0], ["O", "4e", 0, 0, 0.1441]], "relaxed_in": "r²SCAN+U (U = 1 eV on V)", "starting_structure": "a calculated one from the Alexandria database", "slab": {"atoms": 70, "thickness_A": 11.0, "surface_cell": {"a": 8.07, "b": 12.19, "gamma": 99.5}}}, "ground_state": {"method": "r²SCAN+U", "program": "dft", "energy_above_hull_meV_per_atom": 21, "magnetic_order": "antiferromagnetic"}, "notes_on_the_results": {"notes": ["Those differ slightly, which adds to the error of any difference between the runs, and can by itself fail a check.", "The slab, or the cell that it's set against, may not have kept the crystal's state of spins and orbitals. More than 3.5 Å below the face, neighbouring atoms move 0.6 Å against each other as the slab relaxes, so it may no longer be a piece of this crystal. So its figures are unreliable, and none is given as a value.", "The remaining notes are on the crystal's structure and ground state.", "The crystal lies 21 meV per atom above another structure of this formula, one from the Materials Project in space group P2_1/c.", "The lowest calculated mixture of competing phases rests on the fitted energy of V, with which that metal's compounds are usually off by 0.1 eV for each of its atoms, and seldom by over 0.3. Alloys and other metal-rich compounds of V are left out in r²SCAN+U, and one of them might lower the mixture."], "on_the_method": {"known_error": "None applies, since it gives no value."}}, "run_times": {"this_property": ["The learned potential PET-OMat, first guess at the structure, which DFT may not use (14 atoms): 8 s on 4 vCPUs (AMD EPYC).", "The learned potential PET-OMat, screening and relaxations of candidate slabs, 4 runs: from 42 s (at most 96 atoms, 1 face) to 6.0 min (at most 200 atoms, 2 faces) on 16 vCPUs, summing to 12 min.", "r²SCAN+U relaxation in a fixed cell, 8 runs (spin-polarised): from 20 s (14 atoms, 4×4×4 k-mesh, 5 steps) to 16 min (126 atoms, 6 k-points, cell with vacuum, 7 steps) on 16 vCPUs, summing to 26 min.", "r²SCAN+U single point, 3 runs (14 atoms, spin-polarised): from 10 s (4×4×4 k-mesh) to 17 s (66 k-points) on 4 vCPUs (AMD EPYC), summing to 41 s.", "r²SCAN+U single point, 9 runs (spin-polarised): from 12 s (14 atoms, 192 k-points) to 5.5 min (126 atoms, 12 k-points, cell with vacuum) on 16 vCPUs (AMD EPYC), summing to 15 min.", "r²SCAN+U single point with band energies, 2 runs (spin-polarised, cell with vacuum): 2.0 min (42 atoms, 16 k-points, bands at 38 k-points) and 13 min (126 atoms, 12 k-points, bands at 17 k-points) on 16 vCPUs (AMD EPYC).", "r²SCAN+U single point with band energies (14 atoms, 36 k-points, bands at 1 k-point, spin-polarised): 8 s on 4 vCPUs (AMD EPYC).", "HSE06 single point with band energies (14 atoms, 36 k-points, bands at 3 k-points, spin-polarised): 21 s on 16 vCPUs (AMD EPYC).", "HSE06 single point (28 atoms, 9 k-points, spin-polarised, cell with vacuum): 8.8 min on 16 vCPUs (AMD EPYC).", "r²SCAN+U relaxation in a fixed cell (70 atoms, 4 k-points, spin-polarised, cell with vacuum, 22 steps): 57 min on 16 vCPUs (AMD EPYC).", "HSE06 single point, unfinished (84 atoms, 4 k-points, spin-polarised, cell with vacuum): 6.3 h on 32 vCPUs (AMD EPYC).", "Together these used 236 vCPU-hours.", "These runs were for 3 cuts of its faces together."]}}